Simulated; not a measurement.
{"formula": "LiMnAs", "space_group": "P4/nmm", "property": "magnetic ordering temperature, exchange couplings and magnons", "method": {"name": "r²SCAN linear response, with a classical Monte Carlo", "program": "The DFT code and UppASD 6.0.2"}, "notes": ["The spins are turned slightly, with all the electrons free to relax, and the energy is mapped on E = −Σ J e·e over pairs of unit vectors, so a positive J favours parallel spins.", "The magnons are from linear spin-wave theory without anisotropy.", "The Curie–Weiss temperature is much rougher than an ordering temperature, and can have the wrong sign where couplings compete.", "A coupling's neighbours are the number of such pairs that an atom of its first site has, on average.", "With the same couplings, quantum spins S would have mean-field and Curie–Weiss temperatures (S + 1)/S times as large as these classical ones.", "The remaining notes are on the crystal's structure and ground state.", "r²SCAN can choose the wrong magnetic order, or give one to a crystal that really has none."], "caution": "Some of these results are doubtful; see the notes after them.", "structure": {"origin_choice": 2, "cell": {"a": 4.218, "c": 6.122}, "sites": [["Li", "2a", 0.75, 0.25, 0], ["Mn", "2b", 0.75, 0.25, 0.5], ["As", "2c", 0.25, 0.25, 0.2617]], "relaxed_in": "r²SCAN", "starting_structure": "a measured one from the Crystallography Open Database"}, "values": {"neel_temperature_K": 323, "mean_field_temperature_K": 1010, "curie_weiss_temperature_K": -2180, "model_keeps_the_order": true, "magnon_bandwidth_meV": 114, "fastest_magnon_speed_km_per_s": 31, "slowest_magnon_speed_km_per_s": 9.1, "mean_spins_with_what_they_induce_μB": {"Mn": 4.59}, "chief_couplings": [{"pair": "Mn–Mn", "distance_Å": 2.98, "neighbours": 4, "spins": "opposed", "J_meV": -101.6}, {"pair": "Mn–Mn", "distance_Å": 4.22, "neighbours": 4, "spins": "parallel", "J_meV": -37.5}, {"pair": "Mn–Mn", "distance_Å": 6.67, "neighbours": 8, "spins": "opposed", "J_meV": -0.44}, {"pair": "Mn–Mn", "distance_Å": 9.05, "neighbours": 8, "spins": "parallel", "J_meV": -0.48}, {"pair": "Mn–Mn", "distance_Å": 9.05, "neighbours": 8, "spins": "parallel", "J_meV": 0.11}]}, "measured": ["The measured magnetic order is antiferromagnetic, with k = (0, 0, 1/2), at 1.6 K, by neutron diffraction, on a powder (Beleanu et al., arXiv:1307.6404, 2013).", "The measured Néel temperature is 373.8 K, by neutron diffraction, on a powder (Beleanu et al., arXiv:1307.6404, 2013).", "A real order can be non-collinear, or repeat over a longer distance than any of the few arrangements that are calculated."], "ground_state": {"method": "r²SCAN", "program": "dft", "energy_above_hull_meV_per_atom": 0, "magnetic_order": "antiferromagnetic"}, "notes_on_the_results": {"notes": ["In this calculation it is an insulator.", "All of one atom's couplings add up to: Mn +261 meV. In such a sum each counts as positive where it favours this order. The model fades them out between 7 and 14 Å, and each sum is of the faded ones, though the chief couplings are given whole. In the model, parallel spins lie 413 meV per spin above this order, with the structure held.", "In the model this order is stable against every small turn, so no spiral, canting or other order lies lower.", "In one direction its order has next to no stiffness, since its layers or chains are hardly coupled or since couplings cancel, and a lone layer or chain of such spins never quite orders. So the Monte Carlo's figure is only an estimate: the temperature at which the order spreads across the finite sample that was simulated, or across one of its layers. Whether and where the real crystal orders would depend on its anisotropy and on quantum fluctuations, which are left out. Couplings that oppose this order cancel 38% of those that favour it. The Monte Carlo's figure is sensitive to errors in that share.", "The response is on a k-mesh of 128 points, with a smearing of 0.05 eV.", "For Cr, Mn, Fe and Ni, r²SCAN's couplings are usually too strong (judging by Alaei et al., arXiv:2504.15764). Classical spins order too low, which partly hides that in the temperature.", "The remaining notes are on the crystal's structure and ground state.", "Without a U, the gap in r²SCAN of a compound with moments on an open d shell can be several times too narrow."]}, "run_times": {"this_property": ["r²SCAN single point (12 atoms, 100 k-points, spin-polarised, light settings): 8 s on 4 vCPUs (AMD EPYC).", "r²SCAN single point with exchange couplings (12 atoms, 128 k-points, spin-polarised): 3.6 min on 16 vCPUs (Intel Xeon).", "UppASD, classical Heisenberg Monte Carlo temperature scan with the model's ground state and spin waves (4 spins and 448 couplings per cell, supercells of some thousands of spins): 6.1 min on 2 vCPUs (AMD EPYC).", "Together these used 70 vCPU-minutes."]}}